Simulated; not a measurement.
{"formula": "Ti4VN5", "space_group": "C2/m", "property": "magnetic moments under pressure", "method": {"name": "r²SCAN, from cells of slightly less and more volume with the shape and atoms relaxed, at 0 K", "program": "dft", "known_error": "In our tests of r²SCAN on three strongly magnetic metals, the net moment's fall with pressure was within 12% of the measured one in two of them, but three times too small in YFe₂, and in 29 crystals whose d ln m/d ln V was 1 or more, another meta-GGA found no magnetic order in half, and typically differed by a factor of two in the rest."}, "notes": ["The remaining notes are on the crystal's structure and ground state.", "A non-collinear magnetic order, of which none was calculated, may be lower.", "r²SCAN can give a metal moments that are too large, or that the real one lacks, and can choose the wrong order."], "caution": "The crystal's structure or ground state is in some doubt; see the notes after the results.", "structure": {"cell": {"a": 9.899, "b": 2.985, "c": 7.311, "beta": 119.56}, "sites": [["Ti", "4i", 0.2041, 0, 0.802], ["Ti", "4i", 0.4029, 0, 0.6045], ["V", "2a", 0, 0, 0], ["N", "2c", 0, 0, 0.5], ["N", "4i", 0.2005, 0, 0.3007], ["N", "4i", 0.3987, 0, 0.1009]], "relaxed_in": "r²SCAN", "starting_structure": "a calculated one from the Alexandria database"}, "values": {"log_moment_slope_with_log_volume": 1.93, "hydrostatic_bulk_modulus_GPa": 285}, "ground_state": {"method": "r²SCAN", "program": "dft", "energy_above_hull_meV_per_atom": 12, "magnetic_order": "antiferromagnetic"}, "notes_on_the_results": {"notes": ["With 2% less and more volume (steps of 0.02 in ln V), and the shape and atoms relaxed, in the same magnetic order, the pressure changes by +5.94 and −5.46 GPa, which is a bulk modulus of 285 GPa. Each 1% of volume changes a by 0.34%, b by 0.33% and c by 0.34%, and the angles too.", "The integral of the spin density's size, which is 0.22 μB per atom, changes by −3.95% when squeezed and by +3.79% when stretched, so d ln m/d ln V is 1.93.", "The remaining notes are on the crystal's structure and ground state.", "In its magnetic order, a distortion shifts atoms by up to 0.02 Å, which is averaged out in the structure that is given."]}, "run_times": {"this_property": ["r²SCAN relaxation in a fixed cell, 9 runs (40 atoms, 280 k-points, spin-polarised): from 2.1 min (3 steps) to 4.6 min (5 steps) on 16 vCPUs (AMD EPYC), summing to 31 min."]}}